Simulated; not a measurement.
{"formula": "Cs2RbCu2F7", "space_group": "I4/mmm", "property": "magnetic ground state among collinear orders", "method": {"name": "r²SCAN+U (U = 3 eV on Cu)", "program": "dft", "known_error": "It can choose the wrong order, or give one to a crystal that really has none, and on three antiferromagnets of divalent Cu in our tests, r²SCAN with a U made the strongest coupling 1.3 to 1.9 times the measured one. Its competing phases and elements may have used any of our builds. Put on one zero, their energies agreed within 0.13 meV per atom in nine of ten, but about one magnetic run in fifty ended in another state."}, "notes": ["The moments are spins alone, and a site's is that within a sphere whose radius is about 0.4 of its atom's shortest bond.", "A label such as F2 counts that element's sites, in the structure's order.", "In our tests on five chlorides and bromides, the gap in r²SCAN with a U was up to 1.5 eV too narrow. We have tested no fluoride, whose gap may be several eV too narrow."], "caution": "Some of these results are doubtful; see the notes after them.", "structure": {"cell": {"a": 4.27, "c": 21.997}, "sites": [["Cs", "4e", 0, 0, 0.182], ["Rb", "2a", 0, 0, 0], ["Cu", "4e", 0, 0, 0.412], ["F", "2b", 0, 0, 0.5], ["F", "4e", 0, 0, 0.3262], ["F", "8g", 0, 0.5, 0.088]], "relaxed_in": "r²SCAN+U (U = 3 eV on Cu)", "starting_structure": "a calculated one from the Alexandria database"}, "values": {"magnetic_order": "antiferromagnetic", "kind_of_order_is_decided_in_this_method": true, "net_moment_μB_per_formula_unit": 0.0, "site_moments_μB": {"Cu": [0.8, -0.8], "F2": [0.06, -0.06]}, "list_of_orders": [{"order": "the ground state's order (spins opposed in all of the Cu–Cu pairs at 3.87 Å, all at 4.27 Å and half at 7.74 Å)", "energy_meV_per_magnetic_atom": -22}, {"order": "spins opposed in all of the Cu–Cu pairs at 3.87 Å, half at 4.27 Å and half at 7.74 Å", "energy_meV_per_magnetic_atom": -21}, {"order": "spins opposed in all of the Cu–Cu pairs at 3.87 Å, none at 4.27 Å and all at 7.74 Å", "energy_meV_per_magnetic_atom": -18.7}, {"order": "spins opposed in all of the Cu–Cu pairs at 3.87 Å, none at 4.27 Å and none at 7.74 Å", "energy_meV_per_magnetic_atom": -18.7}, {"order": "parallel spins", "energy_meV_per_magnetic_atom": 0}]}, "ground_state": {"method": "r²SCAN+U", "program": "dft", "energy_above_hull_meV_per_atom": 31}, "notes_on_the_results": {"notes": ["By their coarse meshes of k-points, the list's energies can be several meV off.", "Spins are opposed in all of the Cu–Cu pairs at 3.87 Å and in all at 4.27 Å. The pairs that F bridges at over 140° are Cu–F–Cu at 3.87 Å (180°) and 4.27 Å (180°), all opposed.", "This is the lowest state found from nine collinear starts. The list's distances and energies, per Cu, are from rougher runs with fewer k-points, on the structure relaxed from parallel spins. With the full k-points, and relaxed only where that promised a gain, this state lies 22 meV per Cu below parallel spins. Relaxing this order promised next to no gain, so its structure is the one to which the parallel start relaxed. In rougher runs, whose k-points may differ, another magnetic order lies only 2.9 meV per Cu above the one that is given, and has a gap in r²SCAN+U that is about 0.5 eV narrower. The list leaves out further states, from −3.8 up.", "The electrons with a U may settle in several states, and this is the lowest that a search found in this cell."]}}